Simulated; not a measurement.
{"formula": "Ge2Sb2Te5", "space_group": "P-3m1", "property": "shifts of the vibrations at Γ with pressure", "method": {"name": "harmonic modes at Γ, from force constants by displacements in r²SCAN+rVV10, in cells with 2% less and more volume, with the shape and atoms relaxed", "program": "The DFT code, with our own scripts for the modes and their slopes", "known_error": "In our only test on a metal, Sb, the slope was nearly twice the measured one, while in 14 insulators without moments, half of 62 measured slopes, all under 10 cm⁻¹ per GPa, were met within 0.4."}, "notes": ["A Grüneisen parameter is −d ln ν/d ln V, and a slope is that times the frequency over the bulk modulus, both at zero pressure and 0 K.", "Under 50 cm⁻¹ neither a Grüneisen parameter nor a slope counts as a value, since a small error in the forces can change them much.", "In our tests, two codes' Grüneisen parameters differed by up to 0.15 for lines above 170 cm⁻¹, and mostly by up to 0.4 for those from 90 to 150, and none under 90 was compared. For a line near 90 cm⁻¹ that pressure softens fast, they were −5.9 and −4.4.", "The k-points can move a metal's low modes far: in our tests a denser mesh raised one by half in one metal, and made a large imaginary one real in another.", "The values leave out spin–orbit coupling."], "caution": "Some of these results are doubtful; see the notes after them.", "structure": {"cell": {"a": 4.212, "c": 17.708}, "sites": [["Ge", "2c", 0, 0, 0.3343], ["Sb", "2d", "1/3", "2/3", 0.1138], ["Te", "1a", 0, 0, 0], ["Te", "2d", "1/3", "2/3", 0.4136], ["Te", "2d", "1/3", "2/3", 0.7877]], "relaxed_in": "r²SCAN+rVV10", "starting_structure": "a calculated one from the Materials Project"}, "values": {"highest_mode_slope_cm-1_per_GPa": 1.4, "highest_mode_gruneisen_parameter": 0.21, "least_gruneisen_parameter_of_modes_from_50_cm-1": 0.0, "modes": [{"frequency_cm-1": 34, "symmetry": "Eg", "allowed_in": "Raman", "gruneisen_parameter": null, "slope_cm-1_per_GPa": null, "kinetic_energy_and_motion": "Te 58%, Ge 32%"}, {"frequency_cm-1": 45, "symmetry": "A1g", "allowed_in": "Raman", "gruneisen_parameter": null, "slope_cm-1_per_GPa": null, "kinetic_energy_and_motion": "Te 65%, Ge 31%"}, {"frequency_cm-1": 51, "symmetry": "Eg", "allowed_in": "Raman", "gruneisen_parameter": 2.7, "slope_cm-1_per_GPa": 4.8, "kinetic_energy_and_motion": "Te 50%, Sb 41%"}, {"frequency_cm-1": 73, "symmetry": "A1g", "allowed_in": "Raman", "gruneisen_parameter": 2.4, "slope_cm-1_per_GPa": 6.0, "kinetic_energy_and_motion": "Te 66%, Sb 31%"}, {"frequency_cm-1": 98, "symmetry": "Eg", "allowed_in": "Raman", "gruneisen_parameter": 0.0, "slope_cm-1_per_GPa": -0.1, "kinetic_energy_and_motion": "Te 50%, Sb 46%; stretches Sb–Te"}, {"frequency_cm-1": 147, "symmetry": "Eg", "allowed_in": "Raman", "gruneisen_parameter": 0.6, "slope_cm-1_per_GPa": 3.0, "kinetic_energy_and_motion": "Ge 56%, Te 41%; stretches Ge–Te"}, {"frequency_cm-1": 157, "symmetry": "A2u", "allowed_in": "infrared", "gruneisen_parameter": 0.1, "slope_cm-1_per_GPa": 0.3, "kinetic_energy_and_motion": "Sb 55%, Te 42%; stretches Sb–Te"}, {"frequency_cm-1": 170, "symmetry": "A1g", "allowed_in": "Raman", "gruneisen_parameter": 0.15, "slope_cm-1_per_GPa": 0.9, "kinetic_energy_and_motion": "Sb 62%, Te 36%; stretches Sb–Te"}, {"frequency_cm-1": 189, "symmetry": "A2u", "allowed_in": "infrared", "gruneisen_parameter": 0.3, "slope_cm-1_per_GPa": 1.9, "kinetic_energy_and_motion": "Ge 64%, Te 33%; stretches Ge–Te"}, {"frequency_cm-1": 190, "symmetry": "A1g", "allowed_in": "Raman", "gruneisen_parameter": 0.21, "slope_cm-1_per_GPa": 1.4, "kinetic_energy_and_motion": "Ge 63%, Te 34%; stretches Ge–Te"}], "other_modes_as_cm-1_and_gruneisen_parameter": [[91, 1.5], [100, 0.7], [115, 0.7], [145, 0.5]], "bulk_modulus_GPa": 29, "percent_change_of_axes_for_1_percent_of_volume": {"a": 0.15, "c": 0.7}}, "measured": ["Measured: bulk modulus 44 GPa (trigonal, Birch-Murnaghan fit).", "Measured: bulk modulus 44 GPa (trigonal, 298 K, Birch-Murnaghan fit, K' fixed at 4, high-pressure X-ray diffraction)."], "ground_state": {"method": "r²SCAN+rVV10", "program": "dft", "energy_above_hull_meV_per_atom": 29, "magnetic_order": "none"}, "notes_on_the_results": {"notes": ["If it's really a metal, free electrons largely hide the infrared lines.", "A separate calculation of its harmonic spectrum, by frozen waves, found no imaginary mode at its own wavevectors.", "The remaining notes are on the crystal's structure and ground state.", "Another structure of this formula, one from the Materials Project in space group P-3m1 too but with its atoms arranged differently, lies 5 meV per atom below the crystal.", "The ground state's bands, in r²SCAN+rVV10, touch or overlap only slightly, and that functional can close a real gap.", "Spin–orbit coupling takes the ground state's density of states at the Fermi level from 0.06 to 0.03 per eV per atom."]}, "run_times": {"this_property": ["r²SCAN+rVV10 relaxation in a fixed cell, 7 runs (9 atoms, 441 k-points): from 21 s (1 step) to 1.7 min (5 steps) on 16 vCPUs, summing to 4.7 min.", "r²SCAN+rVV10 finite-difference Γ-point phonons with their ground state, 3 runs (9 atoms, 441 k-points): 3.1 to 12 min each on 16 vCPUs, summing to 19 min.", "Together these used 6.4 vCPU-hours."]}}